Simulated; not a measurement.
{"formula": "Ba3TiS5", "space_group": "I4/mcm", "property": "lattice thermal conductivity", "of": {"temperature_K": 600}, "method": {"name": "the phonons' Boltzmann equation with three-phonon, four-phonon and isotope scattering, and wave-like tunnelling between branches, on forces from r²SCAN+rVV10", "program": "The DFT code, phono3py 4.13 and FourPhonon 1.3, with our own scripts for the force constants", "known_error": "In our tests near 300 K, some in PBEsol, crystals that were too anharmonic for this method or had imaginary modes came out at 0.3 to 4 times the measured value."}, "notes": ["An element's sites are numbered in the order in which the structure lists them.", "Wavevectors q are in the reciprocal axes of the conventional cell.", "The remaining notes are on the crystal's structure and ground state.", "The gap in r²SCAN+rVV10 is typically 20 to 30% too narrow, by our tests."], "caution": "Some of these results are doubtful; see the notes after them.", "structure": {"cell": {"a": 8.421, "c": 13.869}, "sites": [["Ba", "4a", 0, 0, 0.25], ["Ba", "8h", 0.1612, 0.6612, 0], ["Ti", "4b", 0, 0.5, 0.25], ["S", "4c", 0, 0, 0], ["S", "16l", 0.1492, 0.6492, 0.3478]], "relaxed_in": "r²SCAN+rVV10", "starting_structure": "a measured one from the Crystallography Open Database"}, "values": {"conductivity_W_per_m_K": null}, "ground_state": {"method": "r²SCAN+rVV10", "program": "dft", "energy_above_hull_meV_per_atom": 0, "magnetic_order": "none"}, "notes_on_the_results": {"notes": ["The conductivity isn't settled, since at 600 K the calculated widths of its phonons are on average 10.8% of their frequencies, and we trust this perturbation theory only up to 8%. Without four-phonon scattering, whose calculated rates are unsure once they are so high, the mean width would be 6.6%. The fitted force constants give no imaginary phonon.", "The solution itself came to 0.56 W/(m K), as a mean over directions. That and the figures below may be far off, and count as no values. In our tests, crystals that were too anharmonic mostly came out at 0.4 to 0.9 times their measured conductivities, but CuI at 4 times. The force constants were fitted to the forces in 66 randomly displaced supercells, with Born charges found by perturbation theory with r²SCAN.", "By direction, the solution came to 0.55 W/(m K) in the plane of a and b, and 0.56 along c.", "The heat capacity is 1.48 MJ/(m³ K). In displacements as large as classical thermal motion's, the cubic forces are 26% of the harmonic ones. The strongest bonds set that figure, which says little of a loosely held atom. Over all the modes, most of which carry little heat, the phonons' widths are on average 10.8% of their frequencies, and would be 6.6% without four-phonon scattering. Four-phonon collisions make 23% of the scattering of those that carry the heat.", "Half of the heat is carried by phonons below 37 cm⁻¹, and nine tenths below 164, in a spectrum that reaches 500 and whose widest gap runs from 233 to 412. Half is carried by free paths of over 4.8 nm, in modes that hold 0.73% of the heat capacity. Half is carried by phonons that are faster than 2.1 km/s, and half by those that live longer than 2.1 ps. These medians follow whichever modes still carry the heat, so more scattering can raise them.", "By frequency, in steps of 25 cm⁻¹ from zero, the shares of the heat are 30, 33, 8, 8, 5, 5, 2, 3 and 4%, with 3% above 225. By branch, counted from the lowest at each wavevector, the first 6 carry 23, 21, 20, 1, 1 and 1%, and the other 48 together 33%.", "These are the 8 modes with the largest shares of the heat on this mesh of 490 wavevectors, each with its number of equivalent wavevectors, its frequency, speed and lifetime, and their joint share: branch 3 at q = (1/7, 0, 0), ×4, 22 cm⁻¹, 3.9 km/s, 7.5 ps, 5.1%; branch 1 at q = (1/7, 0, 0), ×4, 14 cm⁻¹, 2.5 km/s, 16 ps, 4.5%; branch 3 at q = (1/7, 0, 1/5), ×8, 33 cm⁻¹, 4.1 km/s, 3.3 ps, 4.0%; branch 2 at q = (1/7, 0, 1/5), ×8, 20 cm⁻¹, 2.6 km/s, 7.8 ps, 3.7%; branch 2 at q = (1/7, 0, 0), ×4, 16 cm⁻¹, 2.8 km/s, 8.2 ps, 2.8%; branch 3 at q = (0, 0, 1/5), ×2, 21 cm⁻¹, 4.2 km/s, 8.9 ps, 2.7%; branch 3 at q = (1/7, 1/7, 0), ×4, 33 cm⁻¹, 3.9 km/s, 4.5 ps, 2.5%; branch 1 at q = (1/7, 0, 1/5), ×8, 15 cm⁻¹, 2.0 km/s, 6.8 ps, 2.0%. The modes nearest Γ also stand for the longer waves that the mesh misses, so their shares, and those of the lowest frequencies, depend on the mesh. The four-phonon rates are sampled at random, so the lifetime and share of a mode that is scattered mostly that way can be far off.", "It would be 21% higher without four-phonon scattering, the same with one isotope of each element, and the same by relaxation times. Tunnelling between modes gives 45% of it, or 0.25 W/(m K), which is left out of the shares of the heat above. Our own correction for the longest sound waves, which phono3py's mesh samples poorly, gives 8% of the conductivity. In grains of 100 nm, whose walls scatter every phonon, it is 0.52 W/(m K), or 93% as much. Of the heat in those grains, tunnelling aside, half is carried below 40 cm⁻¹ and nine tenths below 180, and the lowest three branches carry 60%. With the bulk crystal's tunnelling, the conductivity within such a grain is 0.52 W/(m K) along a, 0.52 along b and 0.53 along c. Tunnelling isn't calculated again for the mean values without four-phonon scattering, with one isotope of each element and in grains, but is held at 0.25 W/(m K).", "By the fitted force constants, the lowest optical mode at Γ is 50 cm⁻¹, moving the atoms mostly along c, with 99% of its kinetic energy on Ba (87% on Ba1 and 12% on Ba2); and the lowest mode of the waves that double the cell, at the zone-boundary point q = (0, 0, 1), is 32 cm⁻¹, with 60% of its kinetic energy on S (30% on S1 and 29% on S2) and 40% on Ba (40% on Ba1). Under 40 cm⁻¹ the fit can be off by tens of cm⁻¹, and can hide a weak instability.", "At 600 K its phonons are strongly damped. Heat then also shifts their frequencies, which is left out, and can change the value by a third or more.", "A separate calculation of its harmonic spectrum, by frozen waves, found no imaginary mode at its own wavevectors."]}, "run_times": {"this_property": ["Drawing of randomly displaced supercells: 2 s on 4 vCPUs (Intel Xeon).", "r²SCAN+rVV10 single point, 70 runs: from 9 s (54 atoms, 4 k-points) to 59 s (90 atoms, 12 k-points) on 16 vCPUs (AMD EPYC), summing to 25 min.", "r²SCAN DFPT permittivity and Born charges with their ground state (18 atoms, 32 k-points, further k-points of its own for the field's response): 24 s on 16 vCPUs (AMD EPYC).", "phono3py and FourPhonon, phonon Boltzmann transport with three-phonon scattering and randomly sampled four-phonon processes, after a fit of force constants to given forces (18 atoms, 490 three-phonon q-points): 3.4 min on 16 vCPUs (Intel Xeon).", "Together these used 7.7 vCPU-hours."]}}